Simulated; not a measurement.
{"formula": "NdP3O9", "space_group": "C222_1", "property": "effective masses", "method": {"name": "r²SCAN without spin–orbit coupling or phonons, as the bare bands' conductivity masses, averaged over each edge's carriers at 300 K", "program": "Our DFT code and BoltzTraP2 26.3.1"}, "notes": ["A carrier's mass is the harmonic mean over directions.", "The distance to the next band is the least at one k-point, among the states within 0.1 eV of the edge.", "Real 4f levels, which are left out, can lie within the gap, and then take the place of a band edge.", "Values are capped at 50 mₑ. A heavier mass is only rough, and the interpolation's noise can make it far too light.", "Coordinates of k are in the reciprocal axes of the conventional cell.", "The remaining notes are on the crystal's structure and ground state.", "Nd is calculated as trivalent, with its 4f electrons held in the core, so their moment and levels are left out. Its PAW file is pslibrary's, regenerated with an added f projector that was set by agreement with VASP.", "The gap in r²SCAN is usually too narrow, but the 4f levels that are left out, above all Pr's and Tb's, can really lie inside a wide gap, and make the real one narrower still."], "caution": "Some of these results are doubtful; see the notes after them.", "values": {"electron_mass_mₑ": 0.6, "electron_masses_by_direction_mₑ": {"along c": 0.54, "along a": 0.61, "along b": 0.66}, "electron_density_of_states_mass_mₑ": 0.58, "effective_density_of_conduction_states_at_300_K_per_cm3": 1.1e+19, "conduction_bottom_at": "Γ", "distance_to_the_next_conduction_band_eV": 0.36, "hole_mass_mₑ": 3.5, "hole_masses_by_direction_mₑ": {"along b": 1.9, "along a": 3.2, "along c": "over 50"}, "hole_density_of_states_mass_mₑ": 8.6, "effective_density_of_valence_states_at_300_K_per_cm3": 6.3e+20, "valence_top_at": "zone-boundary point k = (0, 0, 0.5)", "distance_to_the_next_valence_band_eV": 0.0}, "structure": {"cell": {"a": 8.556, "b": 11.214, "c": 7.319}, "sites": [["Nd", "4a", 0.1235, 0, 0], ["P", "4a", 0.7485, 0, 0], ["P", "8c", 0.01, 0.3254, 0.4535], ["O", "4b", 0, 0.3763, 0.25], ["O", "8c", 0.0202, 0.1957, 0.0404], ["O", "8c", 0.1384, 0.3911, 0.9564], ["O", "8c", 0.1531, 0.02, 0.6677], ["O", "8c", 0.1546, 0.3732, 0.5374]], "relaxed_in": "r²SCAN", "starting_structure": "a measured one from the Crystallography Open Database"}, "ground_state": {"method": "r²SCAN", "program": "our DFT code", "energy_above_hull_meV_per_atom": 0, "magnetic_order_without_4f_moments": "none"}, "notes_on_the_results": {"notes": ["The valence band comes within 0.02 eV of its top at Γ too.", "Holes, whose edge lies at the zone-boundary point k = (0, 0, 0.5): 1.86 mₑ along b, 3.22 along a and 280 along c, with a harmonic mean of 3.53. Their band comes within 0.02 eV of that edge at Γ, where the gap counts as direct. Their density-of-states mass, with all bands and valleys, is 8.62 mₑ. Two bands meet at the edge.", "The remaining notes are on the crystal's structure and ground state.", "Learned potentials relaxed some other structures of this formula and put them higher, and DFT didn't calculate them, so one may still be lower."], "on_the_method": {"known_error": "We have no test on bands as narrow as its holes', whose masses depend strongly on the functional, and whose real carriers often hop as small polarons."}}, "run_times": {"this_property": ["Our DFT code, r²SCAN single point with band energies, 5 runs (26 atoms, 32 k-points): from 14 s (bands at 32 k-points) to 56 s (bands at 320 k-points) on 16 vCPUs (AMD EPYC), summing to 2.9 min.", "Our DFT code, r²SCAN single point with band energies (26 atoms, 32 k-points, bands at 1 k-point): 15 s on 4 vCPUs (AMD EPYC).", "BoltzTraP2, band interpolation and Boltzmann transport (26 atoms, 7 bands, 376 irreducible k-points): 4 s on 4 vCPUs (AMD EPYC).", "Together these used 48 vCPU-minutes."]}}